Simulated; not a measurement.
{"formula": "YSc2Pd2", "space_group": "P4/mbm", "property": "electric field gradients and quadrupole couplings", "method": {"name": "r²SCAN", "program": "our DFT code", "known_error": "In our tests on 74 crystals, 83 quadrupole couplings of various elements lay typically 10% from the measured ones, and within 25% four times in five, though small ones can be far off."}, "notes": ["The gradients are for atoms at rest. Vzz is the tensor's principal value of largest size. A coupling is the size of eQVzz/h, for the isotope's tabulated quadrupole moment Q (Stone, IAEA, INDC(NDS)-0833, 2021).", "The gradient at Pd is what is left of large parts that cancel. In our repeats of gradients over 0.3 × 10²¹ V/m² that passed our other checks, our DFT code's and VASP's sizes differed by over a quarter at 3 of 36 sites of Pd and 12 of 55 of Pt."], "caution": "Some of these results are doubtful; see the notes after them.", "structure": {"cell": {"a": 7.548, "c": 3.71}, "sites": [["Y", "2a", 0, 0, 0], ["Sc", "4h", 0.1552, 0.6552, 0.5], ["Pd", "4g", 0.3653, 0.8653, 0]], "relaxed_in": "r²SCAN", "starting_structure": "a calculated one from the Alexandria database"}, "values": {"sites": {"Y": {"Vzz_1e21_V_per_m2": 4.2, "asymmetry": 0.0}, "Sc": {"Vzz_1e21_V_per_m2": 3.04, "asymmetry": 0.7, "Vzz_axis": "at right angles to c", "isotope": "45Sc", "quadrupole_coupling_size_MHz": 16.2, "highest_NQR_line_MHz": 3.29}, "Pd": {"Vzz_1e21_V_per_m2": -8.34, "asymmetry": 0.9, "isotope": "105Pd", "quadrupole_coupling_size_MHz": 133, "highest_NQR_line_MHz": 35.8}}}, "ground_state": {"method": "r²SCAN", "program": "our DFT code", "energy_above_hull_meV_per_atom": 99, "magnetic_order": "none"}, "notes_on_the_results": {"notes": ["At Y and Pd, a coarser mesh of k-points may change the gradient by up to a quarter, or by 0.04 × 10²¹ V/m² where it is small.", "Where the asymmetry is near 1, Vzz's sign and axis say little."]}, "run_times": {"this_property": ["Our DFT code, r²SCAN single point with electric field gradients (10 atoms, 1,944 k-points): 23 s on 16 vCPUs (Intel Xeon).", "Our DFT code, r²SCAN single point with electric field gradients (10 atoms, 882 k-points): 48 s on 4 vCPUs (Intel Xeon).", "Together these used 9.3 vCPU-minutes."]}}